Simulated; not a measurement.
{"formula": "C12H16Cl4CuN2", "space_group": "C2/c", "property": "Bader charges", "method": {"name": "r²SCAN+rVV10, with Bader's analysis of the density", "program": "our DFT code", "known_error": "In our tests on over 100 crystals, our DFT code's and VASP's mean charges of an element differed by 0.01 e in the median, and by about 0.3 e at most, in perchlorates, where our DFT code's match a calculation with all the electrons."}, "notes": ["Sites are numbered by element in the order of the structure's list, and are given only where an element's atoms differ by 0.05 e or more.", "A Bader charge is not an oxidation state: in a salt it's usually smaller, and in an alloy it also counts how the atoms share the space.", "Our own script averages the atoms' charges, and gives any maximum of the density on a bond between two like atoms of a non-metal or metalloid to those atoms.", "The remaining notes are on the crystal's structure and ground state.", "r²SCAN binds monovalent Cu in halides too weakly against divalent Cu and the metal, by 0.3 to 0.5 eV for each Cu atom in our tests against measurement. So it makes the real CuCl, CuBr and CuI unstable, and halides with less Cu too stable.", "Without a U, the gap in r²SCAN+rVV10 of a compound with moments on an open d shell can be several times too narrow.", "r²SCAN+rVV10 can choose the wrong magnetic order, or give one to a crystal that really has none."], "caution": "The crystal's structure or ground state is in some doubt; see the notes after the results.", "values": {"mean_charges_e": {"N": -1.35, "H": 0.15, "Cu": 0.95, "C": 0.16, "Cl": -0.65}, "charges_of_unlike_sites_e": {"H1": 0.1, "H2": 0.05, "H3": 0.07, "H4": 0.11, "H5": 0.12, "H6": 0.5, "H7": 0.11, "H8": 0.17, "C1": -0.04, "C2": 0.5, "C3": 0.03, "C4": -0.02, "C5": 0.02, "C6": 0.47}, "mean_basin_volumes_Å3": {"N": 13.1, "H": 5.7, "Cu": 12.8, "C": 10.3, "Cl": 32.5}}, "structure": {"cell": {"a": 17.907, "b": 8.324, "c": 12.635, "beta": 124.93}, "sites": [["N", "8f", 0.1821, 0.0189, 0.0451], ["H", "8f", 0.0296, 0.2362, 0.9803], ["H", "8f", 0.0306, 0.1344, 0.8581], ["H", "8f", 0.064, 0.3413, 0.8938], ["H", "8f", 0.1004, 0.491, 0.7049], ["H", "8f", 0.1318, 0.1938, 0.7201], ["H", "8f", 0.1332, 0.0629, 0.4839], ["H", "8f", 0.2154, 0.4091, 0.1087], ["H", "8f", 0.2278, 0.3292, 0.3684], ["Cu", "4e", 0, 0.2289, 0.25], ["C", "8f", 0.0658, 0.2244, 0.9341], ["C", "8f", 0.161, 0.1761, 0.0332], ["C", "8f", 0.1665, 0.4413, 0.7782], ["C", "8f", 0.1845, 0.2773, 0.7869], ["C", "8f", 0.2299, 0.2815, 0.118], ["C", "8f", 0.2354, 0.4579, 0.366], ["Cl", "8f", 0.0849, 0.325, 0.452], ["Cl", "8f", 0.1109, 0.1112, 0.2457]], "relaxed_in": "r²SCAN+rVV10", "starting_structure": "a measured one from the Crystallography Open Database"}, "ground_state": {"method": "r²SCAN+rVV10", "program": "our DFT code", "energy_above_hull_meV_per_atom": 139, "magnetic_order": "antiferromagnetic", "kind_of_order_is_decided_in_this_method": false}, "notes_on_the_results": {"notes": ["The remaining notes are on the crystal's structure and ground state.", "The magnetic order is undecided, since the lowest states are too close to rank with confidence. The spins lie 7.4 Å or more apart and hardly couple, so they would be paramagnetic at all but the lowest temperatures.", "The gap depends on the order: in r²SCAN+rVV10 and on the same k-points, another state, with a net moment of 1.0 μB per formula unit, has a gap that is 0.05 eV narrower."]}, "run_times": {"this_property": ["Our DFT code, r²SCAN+rVV10 single point with Bader charges (70 atoms, 60 k-points, spin-polarised): 6.0 min on 16 vCPUs (Intel Xeon)."]}}